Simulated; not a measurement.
{"formula": "LaCF", "space_group": "C2/m", "property": "surface energy and work function", "of": {"face": "(1 0 0)", "terminations": ["half a plane of La, with F at 0.22 Å beneath it as cut", "half a plane of La, with C at 0.57 Å beneath it as cut"]}, "method": {"name": "r²SCAN on a slab", "program": "dft", "known_error": "In our r²SCAN tests, work functions were 0.2 eV too low on average and up to 0.7 (37 faces of 16 crystals), and five elements' mean surface energies within 21% of measurement; compounds' are untested."}, "notes": ["The surface stress is rough: in our test on one face of a metal, it went from 0.8 to 1.9 N/m with the mesh and the thickness.", "The cut leaves half of one plane on each side, and a face that ends in a whole plane can have very different values.", "The cut breaks 12.5 La–C (2.48 to 2.84 Å) and 10.7 La–F (2.53 to 2.77 Å) bonds per nm², for the two new faces together.", "The slab's two sides differ, so its energy and stress are their means, and any pair of numbers is in the order of the terminations.", "The slab is bare and stoichiometric. A learned potential (PET-OMat) chose its cut and starting positions, from which r²SCAN relaxed it, with its middle held. A reconstruction may have been missed, and no other thickness was tried."], "structure": {"cell": {"a": 7.171, "b": 4.001, "c": 6.983, "beta": 96.69}, "sites": [["La", "4i", 0.1508, 0, 0.2327], ["C", "4i", 0.4299, 0, 0.0545], ["F", "4i", 0.1823, 0, 0.6037]], "relaxed_in": "r²SCAN", "starting_structure": "a calculated one from the Open Quantum Materials Database", "slab": {"atoms": 48, "thickness_A": 14.2, "surface_cell": {"a": 6.98, "b": 8.0, "gamma": 90.0}}}, "values": {"mean_surface_energy_J_per_m2": 1.24, "work_function_eV": [1.67, 1.88], "mean_tensile_surface_stress_averaged_over_directions_N_per_m": 0.2, "outer_atoms_move_out_from_slab_middle_A": [{"La": -0.29}, {"La": -0.25}]}, "ground_state": {"method": "r²SCAN", "program": "dft", "energy_above_hull_meV_per_atom": 0, "magnetic_order": "none"}, "notes_on_the_results": {"notes": ["Another cut of this face gives 1.16 J/m², as the mean of its two sides.", "Another cut of this face gives 1.16 J/m²."]}, "run_times": {"this_property": ["The learned potential PET-OMat, first guess at the structure, which DFT may not use (6 atoms): 9 s on 4 vCPUs (AMD EPYC).", "The learned potential PET-OMat, screening and relaxations of candidate slabs, 3 runs (at most 112 atoms): from 35 s (1 face) to 96 s (13 faces) on 16 vCPUs (Intel Xeon), summing to 2.9 min.", "r²SCAN relaxation in a fixed cell, 5 runs (cell with vacuum): from 21 s (12 atoms, 81 k-points, 4 steps) to 2.2 min (24 atoms, 54 k-points, 8 steps) on 16 vCPUs, summing to 6.3 min.", "r²SCAN single point, 9 runs: from 10 s (6 atoms, 1,960 k-points) to 66 s (36 atoms, 64 k-points, cell with vacuum) on 16 vCPUs, summing to 5.7 min.", "Together these used 4.0 vCPU-hours.", "These runs were for 5 cuts of its faces together."]}}